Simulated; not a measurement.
{"title": "Selective deposition: a molecule's loss from a full layer of BuSH [butanethiol] on a disordered RuO₂ layer on Ru(0001), with 3.8 OH per nm² (a model of ruthenium's native oxide), by heat", "notation": "A star marks what is bound to the surface. Where an atom or a bond is called the face's, it may be the layer's.", "scope": "Only a few sorts of loss were searched, and “the by-product” is whatever leaves the layer. The molecule's going back as it came isn't among them. What a scission leaves on the metal wasn't followed further. No other isomer of what leaves was searched.", "series": [{"series": "Selective deposition: a molecule's loss from a layer of BuSH [butanethiol] on each surface, by heat", "what_changes": "the surface"}, {"series": "Selective deposition: a molecule's loss from a layer of each inhibitor on a disordered RuO₂ layer on Ru(0001), with 3.8 OH per nm² (a model of ruthenium's native oxide), by heat", "what_changes": "the inhibitor"}], "method": {"slab": "The slab has 3 atomic layers of the metal, of which the lowest is held at the bulk's places, under 16 formula units of RuO₂ that a learned potential cooled from 1400 K. r²SCAN+rVV10 chose the places of three split water molecules, and then relaxed shaken forms and the potential's annealed ones, until 60 further shakes gained under 0.02 eV. It carries a layer of C₄H₉S from BuSH, held by S–Ru bonds, in place of some of the face's OH (BuSH + OH* → C₄H₉S* + H₂O), with 6 in the cell, or 3.8 per nm². Learned potentials proposed that packing, and it's full by our own criterion. For each sort of loss up to three molecules were tried, from the half that the potential finds better held (or the nearest pairs, for a disulfide), and the easiest is given. A weaker one may go sooner, and the last ones later. For this record DFT relaxed all but the 25 held atoms of the slab's 204 (Ru₉₁C₂₄H₅₄S₆O₂₉), in a periodic cell of 13.49 by 13.49 Å at 120° (1.57 nm²) that is 30 Å high.", "dft": "Plane-wave PAW DFT, with a cutoff of 540 eV (around which the plane waves fade out), the single k-point (0.25, 0.25), Gaussian smearing of 0.2 eV and a dipole correction. Each gas is one molecule in a box, at the same cutoff. Structures were converged on r²SCAN+rVV10's own forces, to 0.03 eV/Å unless a doubt says otherwise, by our optimiser, in which a learned potential only chooses the next point. Each energy is then a single point with a search for lower electronic states, magnetic ones included. The values in optB88-vdW, rev-vdW-DF2 and RPBE are such single points on r²SCAN+rVV10's structures, and not those methods' own minima or saddles. RPBE has no dispersion term, so can put a state that dispersion binds, as it does a large adsorbed molecule, far too high.", "search_for_reactions": "The sorts of reaction were chosen by rule, from the molecule's groups and the face's sites. Each was searched with the potential PET-MAD (PET-MAD-S 1.6, learned from r²SCAN without spin), with D3(BJ) added, from many conformers at a few sites of each kind, by climbing from half-made bonds and by driving them. DFT followed the likeliest paths of the likeliest sorts, going by their tops and by how firmly their products are held. A product is its own path's, and a lower one may lie at another site. A saddle has a negative curvature in DFT, and was followed down on both sides. No barrier was searched for between the layer and a path's own start. A lower path, or another reaction altogether, may exist.", "warnings": "The optimiser's points go through the program's interface for dynamics, which can warn of a trajectory's energy whenever the search jumps to an unrelated structure. A real change of electronic state at a given structure shows against its single point, and is then listed as a doubt.", "states": "All of these are r²SCAN+rVV10's, unless a key names another method. An atom's number is its place in the cell, and a bonded neighbour is any atom within about 1.3 times the sum of the covalent radii, which at a saddle can be a mere contact. Energies count from the surface before the step, with any arriving gas far away. An imaginary wavenumber is from DFT's curvature along a direction that the optimiser's model gave, so its size is a lower limit. Atoms' moments are Hirshfeld's. Where a molecule has no bound empty level, its LUMO is a state of its box. The dipole is the whole cell's, and is positive where its positive end is on top. Lists of vibrations hold the other atoms still, and so can give a smaller imaginary one. Positions are those of the molecule and the atoms that hold it, with the vacuum along +z."}, "known_errors": ["This method's transition states missed our check against measurements: r²SCAN+rVV10 put 18 of 19, mostly of small molecules on silicon and metals, lower against the gas than experiments do, and was off by 0.38 eV on average (76% of their mean size, or 3.7 decades in a rate at 250 °C), and rev-vdW-DF2 by 0.30 eV (59%). A second check judged r²SCAN+rVV10's mean errors by pass marks that we fixed beforehand. Its measurements are mostly of small molecules, and its desorptions mostly of weakly bound ones, near 200 K. The 55 free-energy barriers to desorption from metals were 22% off, mostly too high, which passes, but is no better than guessing one value for all (rev-vdW-DF2 was 30% off, mostly too low, and misses). Without Au and Ag r²SCAN+rVV10's error is 32%, which would miss. The 31 on bare oxides and graphite were 18% off, which passes (rev-vdW-DF2 was 29% off, and misses). The 20 prefactors of desorption were 1.5 decades off, mostly too high, which only just passes, but is no better than guessing one value for all. The 16 free-energy barriers to a first reaction on metals were 26% off, mostly too low, which misses (rev-vdW-DF2 was 26% off, mostly too low, and misses). The 14 free-energy barriers to a layer's decomposition on metals were 51% off, mostly too high, which misses, and is no better than guessing one value for all (rev-vdW-DF2 was 50% off, and misses). The worst was four times too high, in a perfect layer that left its fragments no free site, and 3 more layers gave no value. The 10 chances that a precursor reacts at a collision were 4.2 decades off, too high in 8, which misses, and is no better than guessing one value for all (rev-vdW-DF2 was 4.0 decades off, too high in 8, and misses). About half of those references are our estimates from the dose that saturates a face, whereas the calculation is for its best site. The 12 chances that H₂ or CH₄ reacts at a collision with a metal were 1.6 decades off, too high in 12, which passes (rev-vdW-DF2 was 1.0 decades off, too high in 10, and passes). The 43 full layers' densities were 27% off, which misses. On metals the outcome was right for 42 of 43 molecules that react on heating, and 18 of 27 that leave whole, which misses. Another 5 of its slowest cases hadn't ended. No rate was checked for a precursor of Mo, Ru or Hf, on a native oxide, or for any precursor on a layer.", "Outside the rates, energies are electronic ones, extrapolated to no smearing, with no zero-point, thermal or entropy terms and no spin–orbit coupling. They hold for this slab and coverage, and the slab's size wasn't varied for this case.", "The layer is one small, perfect patch, and its neighbours' rearranging adds noise to every energy. A molecule beside a gap, a step or an earlier loss may go much sooner. One that has made further bonds to the face or to its neighbours, which this layer leaves out, may go much later.", "These are calculated steps on ideal slabs, and no forecast of whether or where a film grows, even where the methods agree. A rule that we built on such steps called 22 of 50 published cases of selective deposition rightly (44%), where always saying “no selectivity” gets 25."], "doubts": ["Some of these results are doubtful; see the notes after them."], "reactions": [{"sort": "loss of an alkene", "equation": "C₄H₉S* → C₄H₈ + S* + H*", "reacting_bonds": {"where_the_path's_search_began": "with a hydrogen going to an O atom bonded to three Ru, for the third molecule that was tried", "bonds_to_form": ["H188–O99"], "bonds_to_break": ["S181–C180", "C179–H188"]}, "outcome": "Two saddles were found on the path.", "doubts": ["Some of these results are doubtful; see the notes after them."], "values": [{"quantity": "energy of the highest saddle, from the surface before it", "eV": {"r²SCAN+rVV10": 1.6, "optB88-vdW": 1.65, "rev-vdW-DF2": 1.68, "RPBE": 1.86}, "agreement": "The slab's 3 methods with dispersion agree on the sign, and span 0.08 eV, or 5% of r²SCAN+rVV10's value. RPBE, without dispersion, has the same sign as r²SCAN+rVV10."}, {"quantity": "reaction energy with all the products on the surface, from the surface before it", "eV": {"r²SCAN+rVV10": 0.99, "optB88-vdW": 0.87, "rev-vdW-DF2": 0.93, "RPBE": 0.94}, "agreement": "The slab's 3 methods with dispersion agree on the sign, and span 0.12 eV, or 12% of r²SCAN+rVV10's value. RPBE, without dispersion, has the same sign as r²SCAN+rVV10."}, {"quantity": "reaction energy with the by-product in the gas, from the surface before it", "eV": {"r²SCAN+rVV10": 1.65, "optB88-vdW": 1.73, "rev-vdW-DF2": 1.57, "RPBE": 0.58}, "agreement": "The slab's 3 methods with dispersion agree on the sign, and span 0.16 eV, or 10% of r²SCAN+rVV10's value. RPBE, without dispersion, has the same sign as r²SCAN+rVV10."}, {"quantity": "desorption energy of the by-product, which includes the surface's relaxation afterwards, with no barrier searched for", "eV": {"r²SCAN+rVV10": 0.66, "optB88-vdW": 0.86, "rev-vdW-DF2": 0.65, "RPBE": -0.36}, "agreement": "The slab's 3 methods with dispersion agree on the sign, and span 0.21 eV, or 32% of r²SCAN+rVV10's value. RPBE, without dispersion, has the opposite sign to r²SCAN+rVV10."}], "notes": ["optB88-vdW's values are less sure, since the program warned of the surface before the step, the path's start, saddle 1, saddle 2, the path's end and the surface after the step (unconfirmed state).", "In optB88-vdW the atoms' moments differ much from r²SCAN+rVV10's in the surface before the step, the path's start, saddle 1, saddle 2, the path's end and the surface after the step.", "rev-vdW-DF2's values are less sure, since the program warned of the surface before the step, the path's start, saddle 1, saddle 2, the path's end and the surface after the step (unconfirmed state).", "In rev-vdW-DF2 the atoms' moments differ much from r²SCAN+rVV10's in the surface before the step, the path's start, saddle 1, saddle 2, the path's end and the surface after the step.", "RPBE's values are less sure, since the program warned of the surface before the step, the path's start, saddle 1, saddle 2, the path's end and the surface after the step (unconfirmed state, changed order).", "In RPBE the atoms' moments differ much from r²SCAN+rVV10's in the surface before the step, the path's start, saddle 1, saddle 2, the path's end and the surface after the step."], "states": [{"state": "the path's start", "is": "a minimum", "energy_eV": -0.02, "lengths_Å": {"H188–O99": 2.61, "S181–C180": 1.85, "C179–H188": 1.09}, "bonded_neighbours_Å": {"O99": "Ru95 1.95, Ru76 1.98, Ru104 2.03", "C179": "H188 1.09, H187 1.10, C180 1.52, C178 1.52", "C180": "H190 1.10, H189 1.10, C179 1.52, S181 1.85", "S181": "C180 1.85, Ru110 2.30, Ru104 2.34", "H188": "C179 1.09"}, "bader_charges_e": {"O99": -0.87, "C179": 0.06, "C180": -0.07, "S181": -0.25, "H188": 0.06}, "moments_muB": {"cell": -3.17, "O99": -0.02, "C179": 0.0, "C180": 0.0, "S181": 0.0, "H188": 0.0}, "work_function_eV": 4.12, "dipole_e_Å": 1.0}, {"state": "saddle 1", "is": "a saddle", "energy_eV": 1.6, "lengths_Å": {"H188–O99": 1.06, "S181–C180": 1.93, "C179–H188": 1.59}, "angles_deg": {"C179–H188–O99": 165}, "imaginary_wavenumber_per_cm": 737, "bonded_neighbours_Å": {"O99": "H188 1.06, Ru104 2.05, Ru95 2.06, Ru76 2.16", "C179": "H187 1.09, C180 1.47, C178 1.50", "C180": "H189 1.09, H190 1.09, C179 1.47, S181 1.93", "S181": "C180 1.93, Ru110 2.29, Ru104 2.30", "H188": "O99 1.06"}, "bader_charges_e": {"O99": -1.02, "C179": -0.12, "C180": -0.05, "S181": -0.26, "H188": 0.51}, "moments_muB": {"cell": -2.72, "O99": 0.06, "C179": 0.38, "C180": 0.02, "S181": 0.07, "H188": 0.03}, "work_function_eV": 3.95, "dipole_e_Å": 1.15}, {"state": "intermediate 1", "is": "a minimum", "energy_eV": 1.51, "lengths_Å": {"H188–O99": 0.97, "S181–C180": 1.93, "C179–H188": 2.42}}, {"state": "saddle 2", "is": "a saddle", "energy_eV": 1.56, "lengths_Å": {"H188–O99": 0.97, "S181–C180": 2.17, "C179–H188": 2.38}, "angles_deg": {"C179–H188–O99": 125}, "imaginary_wavenumber_per_cm": 284, "bonded_neighbours_Å": {"O99": "H188 0.97, Ru95 2.08, Ru104 2.11, Ru76 2.11", "C179": "H187 1.09, C180 1.40, C178 1.49", "C180": "H189 1.09, H190 1.09, C179 1.40, S181 2.17", "S181": "C180 2.17, Ru110 2.28, Ru104 2.29", "H188": "O99 0.97"}, "bader_charges_e": {"O99": -1.09, "C179": -0.05, "C180": -0.04, "S181": -0.33, "H188": 0.61}, "moments_muB": {"cell": -1.53, "O99": -0.02, "C179": 0.41, "C180": -0.02, "S181": 0.25, "H188": 0.0}, "work_function_eV": 3.94, "dipole_e_Å": 1.15}, {"state": "the path's end", "is": "a minimum", "energy_eV": 0.99, "lengths_Å": {"H188–O99": 0.98, "S181–C180": 4.07, "C179–H188": 1.98}, "bonded_neighbours_Å": {"O99": "H188 0.98, Ru95 2.07, Ru104 2.11, Ru76 2.13", "C179": "H187 1.09, C180 1.33, C178 1.49", "C180": "H189 1.08, H190 1.09, C179 1.33", "S181": "Ru110 2.30, Ru104 2.33, Ru79 2.80", "H188": "O99 0.98"}, "bader_charges_e": {"O99": -1.1, "C179": -0.09, "C180": -0.06, "S181": -0.49, "H188": 0.61}, "moments_muB": {"cell": -2.51, "O99": -0.03, "C179": 0.0, "C180": 0.0, "S181": 0.0, "H188": 0.0}, "work_function_eV": 4.11, "dipole_e_Å": 1.01}, {"state": "the surface after the step", "is": "a minimum", "lengths_Å": {"H188–O99": 0.97}, "bonded_neighbours_Å": {"O99": "H188 0.97, Ru95 2.08, Ru76 2.13, Ru104 2.15", "S181": "Ru110 2.30, Ru104 2.33, Ru79 2.74", "H188": "O99 0.97"}, "bader_charges_e": {"O99": -1.09, "S181": -0.48, "H188": 0.61}, "moments_muB": {"cell": -2.65, "O99": -0.03, "S181": 0.0, "H188": 0.0}, "work_function_eV": 4.19, "cell's_moment_by_method_muB": {"r²SCAN+rVV10": 2.6, "rev-vdW-DF2": 0.5, "optB88-vdW": 0.6, "RPBE": 0.8}, "dipole_e_Å": 0.94, "other_bonds_since_the_reactants": "Ru79–S181 formed"}, {"state": "the leaving gas", "is": "a molecule of C₄H₈", "bonded_neighbours_Å": {"C179": "H187 1.09, C180 1.33, C178 1.49", "C180": "H189 1.08, H190 1.08, C179 1.33"}, "bader_charges_e": {"C179": -0.03, "C180": -0.05}, "homo_lumo_gap_eV": {"r²SCAN+rVV10": 5.96}}], "vibrations_at_its_top": {"method": "r²SCAN+rVV10, harmonic, with imaginary wavenumbers written as negative", "moving_atoms": "C4H9O", "zero_point_energy_less_the_reactants_eV": -0.19, "wavenumbers_per_cm": [3106, 3103, 3092, 3088, 3020, 3015, 2999, 2919, 1757, 1494, 1491, 1448, 1441, 1405, 1376, 1301, 1265, 1206, 1183, 1111, 1083, 1065, 1037, 1021, 917, 883, 793, 742, 569, 474, 458, 447, 430, 300, 282, 249, 173, 140, 114, 94, 79, -751]}, "positions_Å": {"saddle 1": "Ru76 1.60 9.35 12.62; Ru95 -0.30 7.35 12.63; O99 1.24 7.71 13.97; Ru104 2.67 6.37 13.36; Ru110 0.83 4.41 13.18; C177 0.36 9.13 17.10; C178 1.10 7.80 17.20; C179 0.54 6.74 16.31; C180 1.08 5.37 16.34; S181 2.25 4.75 14.94; H182 0.43 9.55 16.09; H183 -0.70 8.99 17.34; H184 0.77 9.86 17.79; H185 1.08 7.44 18.24; H186 2.17 7.96 16.98; H187 -0.51 6.83 16.04; H188 0.89 7.47 14.93; H189 0.30 4.61 16.25; H190 1.67 5.17 17.23", "the surface after the step": "Ru76 1.65 9.36 12.62; Ru79 4.01 3.28 12.44; Ru95 -0.32 7.34 12.63; O99 1.24 7.74 13.95; Ru104 2.69 6.28 13.29; Ru110 0.82 4.36 13.15; S181 2.63 4.33 14.56; H188 0.90 7.94 14.83"}, "notes_on_the_results": {"doubts": ["The program warned of the electronic state or energy of saddle 2 (changed spin)."]}}, {"sort": "S–C scission", "equation": "C₄H₉S* → C₄H₉* + S*", "reacting_bonds": {"where_the_path's_search_began": "with the C brought to a Ru atom bonded to four O, one Ru and two S, for the second molecule that was tried", "bonds_to_break": ["S167–C166"], "pairs_that_the_search_drew_together": ["C166–Ru89"]}, "outcome": "One saddle was found on the path.", "doubts": ["Some of these results are doubtful; see the notes after them."], "values": [{"quantity": "energy of the highest saddle, from the surface before it", "eV": {"r²SCAN+rVV10": 1.75, "optB88-vdW": 1.42, "rev-vdW-DF2": 1.44, "RPBE": 1.41}, "agreement": "The slab's 3 methods with dispersion agree on the sign, and span 0.33 eV, or 19% of r²SCAN+rVV10's value. RPBE, without dispersion, has the same sign as r²SCAN+rVV10."}, {"quantity": "reaction energy with all the products on the surface, from the surface before it", "eV": {"r²SCAN+rVV10": 1.51, "optB88-vdW": 1.28, "rev-vdW-DF2": 1.32, "RPBE": 1.28}, "agreement": "The slab's 3 methods with dispersion agree on the sign, and span 0.23 eV, or 15% of r²SCAN+rVV10's value. RPBE, without dispersion, has the same sign as r²SCAN+rVV10."}], "notes": ["optB88-vdW's values are less sure, since the program warned of the surface before the step (unconfirmed state).", "In optB88-vdW the atoms' moments differ much from r²SCAN+rVV10's in the surface before the step, the saddle and the path's end.", "rev-vdW-DF2's values are less sure, since the program warned of the surface before the step (unconfirmed state).", "In rev-vdW-DF2 the atoms' moments differ much from r²SCAN+rVV10's in the surface before the step, the saddle and the path's end.", "RPBE's values are less sure, since the program warned of the surface before the step and the path's end (unconfirmed state).", "In RPBE the atoms' moments differ much from r²SCAN+rVV10's in the surface before the step, the saddle and the path's end."], "states": [{"state": "the saddle", "is": "a saddle", "energy_eV": 1.75, "lengths_Å": {"S167–C166": 2.47, "C166–Ru89": 2.35}, "imaginary_wavenumber_per_cm": 286, "bonded_neighbours_Å": {"Ru89": "O109 1.90, O106 1.93, O111 2.04, S153 2.32, S167 2.35, C166 2.35", "C166": "H175 1.09, H176 1.09, C165 1.51, Ru89 2.35", "S167": "Ru116 2.22, Ru89 2.35"}, "bader_charges_e": {"Ru89": 1.32, "C166": -0.16, "S167": -0.32}, "moments_muB": {"cell": 0.47, "Ru89": 0.01, "C166": 0.01, "S167": -0.01}, "work_function_eV": 4.19, "dipole_e_Å": 0.93, "other_bonds_since_the_reactants": "Ru89–O115 parted"}, {"state": "the path's end", "is": "a minimum", "energy_eV": 1.51, "lengths_Å": {"S167–C166": 2.83, "C166–Ru89": 2.2}, "bonded_neighbours_Å": {"Ru89": "O106 1.92, O109 1.98, O111 2.02, C166 2.20, S153 2.34, S167 2.37", "C166": "H176 1.09, H175 1.09, C165 1.52, Ru89 2.20", "S167": "Ru116 2.25, Ru89 2.37"}, "bader_charges_e": {"Ru89": 1.34, "C166": -0.15, "S167": -0.41}, "moments_muB": {"cell": 1.69, "Ru89": 0.5, "C166": 0.04, "S167": 0.24}, "work_function_eV": 4.41, "dipole_e_Å": 0.75, "other_bonds_since_the_reactants": "Ru89–O115 parted"}], "notes_on_the_results": {"doubts": ["The program warned of the electronic state or energy of the path's start (changed order).", "The program warned of the electronic state or energy of the saddle (changed order).", "The single point of the path's end has a force of 0.13 eV/Å, where the run that made its structure had 0.02.", "The program warned of the electronic state or energy of the path's end (changed order, unconfirmed state)."]}}], "rates": {"about": "Rates are by transition-state theory, from each named method's energies on r²SCAN+rVV10's structures, with a value for each temperature. The spread is the range of the methods' logarithms. rev-vdW-DF2 and optB88-vdW are close kin, so their agreement shows little. Gases are ideal, with their translation, rigid rotation, symmetry number and spin. Calculated vibrations are r²SCAN+rVV10's harmonic ones, of the whole molecule and of the surface's light atoms that it engages. A small imaginary one counts as real, and any under 50 cm⁻¹ is raised to that. Estimated vibrations come from a rule of ours, which turns a gas's rigid motions into soft vibrations and is fitted to calculated ones, so their prefactors are only typical ones. On 919 calculated states, most of them outside that fit, it misses the free energy's thermal part by 12% on average (about 13-fold in a rate at 280 °C), and by far more with bulky ligands, so it's shifted to match a like calculated state where there is one. Every site is taken to cover 0.2 nm², to match the calculated one, to ignore its neighbours and to trap each molecule that strikes it while it's empty. Desorption follows from that by detailed balance. “At once” marks a constant over kT/h, about 10¹³ s⁻¹, where this theory fails and no spread is given. A reaction's rate is how fast an unreacted site is converted for good, if that were its only reaction. A product can fall back until its by-product leaves, or until a further step uses it up, which is assumed to take a second. Only the time that a site spends unreacted is counted, so a rate can exceed that step's. A layer's group that leaves as a molecule counts as lost only once it's in the gas. Tunnelling, other conformers and a weakly bound molecule's free gliding are left out, so the spread isn't the whole error. These are single steps on an ideal face, and not rates of growth.", "celsius": [150, 250, 350, 450], "reactions": [{"equation": "C₄H₉S* → C₄H₈ + S* + H*", "vibrations": "calculated", "over_its_transition_state": {"log10_prefactor_per_second_at_250_C": 13.3, "arrhenius_activation_energy_eV_at_250_C": {"r²SCAN+rVV10": 1.45, "rev-vdW-DF2": 1.53, "optB88-vdW": 1.5}, "log10_rate_constant_per_second": {"r²SCAN+rVV10": [-4.0, -0.7, 1.5, 3.2], "rev-vdW-DF2": [-4.9, -1.4, 0.9, 2.7], "optB88-vdW": [-4.5, -1.1, 1.2, 2.9], "spread": [0.9, 0.7, 0.6, 0.5]}}, "log10_reverse_rate_constant_per_second": {"r²SCAN+rVV10": [5.6, 6.7, 7.5, 8.0], "rev-vdW-DF2": [4.0, 5.4, 6.4, 7.1], "optB88-vdW": [3.7, 5.1, 6.1, 6.9], "spread": [1.9, 1.6, 1.4, 1.1]}, "desorption_of_its_by_product": {"log10_prefactor_per_second_at_250_C": 16.8, "arrhenius_activation_energy_eV_at_250_C": {"r²SCAN+rVV10": 0.55, "rev-vdW-DF2": 0.54, "optB88-vdW": 0.76}, "log10_rate_constant_per_second": {"r²SCAN+rVV10": [10.2, 11.4, 12.3, 12.9], "rev-vdW-DF2": [10.3, 11.6, 12.4, 12.9], "optB88-vdW": [7.7, 9.5, 10.6, 11.4], "spread": [2.6, 2.1, 1.8, 1.5]}}, "log10_rate_per_site_per_second_if_it_were_the_only_reaction": {"r²SCAN+rVV10": [-4.0, -0.7, 1.5, 3.2], "rev-vdW-DF2": [-4.9, -1.4, 0.9, 2.7], "optB88-vdW": [-4.5, -1.1, 1.2, 2.9], "spread": [0.9, 0.7, 0.6, 0.5]}}, {"equation": "C₄H₉S* → C₄H₉* + S*", "note": "By r²SCAN+rVV10 at 150 °C its product mostly falls back, so its rate rests on the assumed further step, and would be higher if that is quicker, as when its parts move apart on the metal or one of them desorbs.", "vibrations": "estimated", "over_its_transition_state": {"log10_prefactor_per_second_at_250_C": 13.3, "log10_rate_constant_per_second": {"r²SCAN+rVV10": [-5.8, -2.2, 0.3, 2.1], "rev-vdW-DF2": [-2.1, 0.9, 2.9, 4.3], "optB88-vdW": [-1.9, 1.0, 3.0, 4.4], "spread": [3.9, 3.2, 2.7, 2.3]}}, "log10_rate_per_site_per_second_if_it_were_the_only_reaction": {"r²SCAN+rVV10": [-15.8, -12.8, -10.8, -9.3], "rev-vdW-DF2": [-13.6, -11.1, -9.3, -8.1], "optB88-vdW": [-13.1, -10.6, -8.9, -7.7], "spread": [2.7, 2.2, 1.9, 1.6]}}]}, "notes_on_the_results": {"doubts": ["This is one patch of 1.6 nm², whose sites differ from each other and from other patches', and it has many forms of much the same energy. Its thickness and oxygen content were set, and not calculated. In r²SCAN+rVV10 some of its Ru have weak moments, which weren't checked against a measurement.", "The layer is crowded, in that its weakest molecule gains 0.7 eV less than a lone one in r²SCAN+rVV10. Any one molecule's loss can relieve that, so a fast loss may only thin the layer.", "In C₄H₉S* → C₄H₉* + S* nothing was followed to the gas. Its products lie where the path ended, which may be far above their lowest places. So the molecule may decompose nearly as fast as it crosses that top."]}, "run_times": ["a run of the DFT code that needed more memory, 11 runs (192 to 204 atoms): 991 to 8,204 s each on 16 vCPUs (AMD EPYC, Intel Xeon).", "r²SCAN+rVV10 relaxation, with the learned potential PET-MAD choosing the steps, 2 runs (192 to 204 atoms): 945 to 1,352 s each on 32 vCPUs (AMD EPYC, Intel Xeon).", "r²SCAN+rVV10 single point, with a search for lower electronic states, 10 runs (192 to 204 atoms): 2,944 to 11,524 s each on 16 vCPUs (AMD EPYC, Intel Xeon).", "search for the step's paths with the learned potential PET-MAD and D3(BJ), 2 runs (204 atoms): 4,882 to 5,533 s each on 32 vCPUs (AMD EPYC, Intel Xeon).", "r²SCAN+rVV10 search for saddles and their ends in the DFT code, with the learned potential PET-MAD choosing the steps, 2 runs (204 atoms): 12,854 to 21,971 s each on 32 vCPUs (Intel Xeon).", "r²SCAN+rVV10 relaxation of a molecule in the DFT code, with the learned potential PET-MAD choosing the steps (12 atoms): 21 s on 8 vCPUs (AMD EPYC).", "r²SCAN+rVV10 single point of a molecule in the DFT code, with a search for lower electronic states (12 atoms): 34 s on 8 vCPUs (AMD EPYC).", "rev-vdW-DF2 single point of a molecule in the DFT code, with a search for lower electronic states (12 atoms): 148 s on 8 vCPUs (Intel Xeon).", "optB88-vdW single point of a molecule in the DFT code, with a search for lower electronic states (12 atoms): 108 s on 8 vCPUs (Intel Xeon).", "RPBE single point of a molecule in the DFT code, with a search for lower electronic states (12 atoms): 56 s on 8 vCPUs (Intel Xeon).", "rev-vdW-DF2 single point, with a search for lower electronic states (204 atoms): 2,837 s on 16 vCPUs (AMD EPYC).", "optB88-vdW single point, with a search for lower electronic states (204 atoms): 6,024 s on 16 vCPUs (Intel Xeon).", "RPBE single point, with a search for lower electronic states (204 atoms): 1,819 s on 16 vCPUs (AMD EPYC).", "rev-vdW-DF2 single points on 5 structures in the DFT code, with a search for lower electronic states (204 atoms): 11,953 s on 16 vCPUs (AMD EPYC).", "optB88-vdW single points on 5 structures in the DFT code, with a search for lower electronic states (204 atoms): 25,039 s on 16 vCPUs (Intel Xeon).", "RPBE single points on 5 structures in the DFT code, with a search for lower electronic states (204 atoms): 10,197 s on 16 vCPUs (AMD EPYC).", "rev-vdW-DF2 single points on 2 structures in the DFT code, with a search for lower electronic states (204 atoms): 7,050 s on 16 vCPUs (Intel Xeon).", "optB88-vdW single points on 2 structures in the DFT code, with a search for lower electronic states (204 atoms): 2,460 s on 16 vCPUs (Intel Xeon).", "RPBE single points on 2 structures in the DFT code, with a search for lower electronic states (204 atoms): 5,446 s on 16 vCPUs (Intel Xeon).", "r²SCAN+rVV10 force constants by finite differences in the DFT code, 7 runs (192 to 204 atoms): 1,455 to 8,099 s each on 32 vCPUs (AMD EPYC, Intel Xeon).", "r²SCAN+rVV10 force constants by finite differences in the DFT code (12 atoms): 711 s on 8 vCPUs (Intel Xeon)."]}